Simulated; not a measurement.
{"formula": "P4O6Se", "space_group": "P2_1/c", "property": "Bader charges", "method": {"name": "r²SCAN+rVV10, with Bader's analysis of the density", "program": "our DFT code", "known_error": "In our tests on over 100 crystals, our DFT code's and VASP's mean charges of an element differed by 0.01 e in the median, and by about 0.3 e at most, in perchlorates, where our DFT code's match a calculation with all the electrons."}, "notes": ["Sites are numbered by element in the order of the structure's list, and are given only where an element's atoms differ by 0.05 e or more.", "A Bader charge is not an oxidation state: in a salt it's usually smaller, and in an alloy it also counts how the atoms share the space.", "Our own script averages the atoms' charges, and gives any maximum of the density on a bond between two like atoms of a non-metal or metalloid to those atoms.", "The remaining notes are on the crystal's structure and ground state.", "In a crystal of molecules, the gap in r²SCAN+rVV10 was typically 35 to 45% narrower than by G₀W₀ in our tests."], "structure": {"cell": {"a": 10.147, "b": 6.356, "c": 11.51, "beta": 108.77}, "sites": [["P", "4e", 0.0552, 0.2333, 0.4527], ["P", "4e", 0.1575, 0.0415, 0.7747], ["P", "4e", 0.2923, 0.5169, 0.5356], ["P", "4e", 0.3271, 0.1179, 0.4246], ["O", "4e", 0.0337, 0.1395, 0.8223], ["O", "4e", 0.153, 0.0844, 0.0482], ["O", "4e", 0.1782, 0.0696, 0.4496], ["O", "4e", 0.2402, 0.6054, 0.3976], ["O", "4e", 0.2652, 0.2387, 0.7987], ["O", "4e", 0.3829, 0.1841, 0.0263], ["Se", "4e", 0.3913, 0.7265, 0.6704]], "relaxed_in": "r²SCAN+rVV10", "starting_structure": "a calculated one from the Materials Project"}, "values": {"mean_charges_e": {"P": 2.42, "O": -1.57, "Se": -0.27}, "charges_of_unlike_sites_e": {"P1": 2.33, "P2": 2.35, "P3": 2.68, "P4": 2.32}, "mean_basin_volumes_Å3": {"P": 12.0, "O": 15.4, "Se": 35.7}}, "ground_state": {"method": "r²SCAN+rVV10", "program": "our DFT code", "energy_above_hull_meV_per_atom": 149, "magnetic_order": "none"}, "run_times": {"this_property": ["Our DFT code, r²SCAN+rVV10 single point with Bader charges (44 atoms, 60 k-points): 66 s on 16 vCPUs (Intel Xeon)."]}}